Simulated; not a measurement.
{"formula": "Cu2HgSiTe2Se2", "space_group": "C2", "property": "self-trapping of a carrier as a small polaron", "of": {"carrier": "hole"}, "method": {"name": "r²SCAN+rVV10 supercell at one k-point, searched from several distortions in PBEsol, with the carrier's self-interaction avoided by taking its energy from an orbital of the distorted, neutral cell and its forces from a run with a twentieth of it", "program": "VASP 6.6.1, with our DFT code for the permittivities", "known_error": "In 34 cases in oxides and halides, of which only three were free holes, it agreed with measurement on whether a carrier traps itself."}, "notes": ["A starting distortion around a single atom was calculated for Cu, Te and Se, and for no other element.", "Only a few of the crystal's bonds and sites were distorted, so a trap elsewhere isn't ruled out.", "The values leave out spin–orbit coupling.", "The remaining notes are on the crystal's structure and ground state.", "r²SCAN+rVV10 puts Cu's and Ag's filled d levels too high, so such a compound's gap is typically 0.6 to 1.1 eV too narrow, and can close."], "values": {"trapping_energy_eV": 0.0}, "structure": {"cell": {"a": 12.661, "b": 5.932, "c": 5.909, "beta": 116.7}, "sites": [["Cu", "4c", 0.2499, 0, 0.2774], ["Hg", "2a", 0, 0.507, 0], ["Si", "2b", 0, 0.0332, 0.5], ["Te", "4c", 0.1391, 0.7859, 0.8607], ["Se", "4c", 0.1297, 0.2366, 0.4011]], "relaxed_in": "r²SCAN+rVV10", "starting_structure": "a calculated one from the Open Quantum Materials Database"}, "ground_state": {"method": "r²SCAN+rVV10", "program": "our DFT code", "energy_above_hull_meV_per_atom": 31, "magnetic_order": "none"}, "notes_on_the_results": {"notes": ["The supercell has 48 atoms, and its images lie 11.0 Å apart. In that cell, at one mean-value k-point, away from Γ, VASP relaxed seven starting distortions with PBEsol, in which none bound the hole, and then the likeliest of them with r²SCAN+rVV10. In r²SCAN+rVV10, at that k-point, the undistorted cell's highest filled orbital is 55% on Cu, 20% on Te and 20% on Se, counting only what lies within spheres about the atoms.", "No self-trapped hole was found. From the likeliest starting structure it spread too far to count as localised in both functionals, even when the forces that it exerts on the atoms were artificially increased. So the trapping energy is given as 0. A large polaron, wider than the cell, isn't ruled out."]}, "run_times": {"this_property": ["Our DFT code, r²SCAN single point, 2 runs (8 atoms): 9 s (48 k-points) and 23 s (200 k-points) on 4 vCPUs (AMD EPYC).", "Our DFT code, r²SCAN single point with band energies (8 atoms, 135 k-points, bands at 172 k-points): 20 s on 16 vCPUs (AMD EPYC).", "Our DFT code, r²SCAN single point with band energies (8 atoms, 135 k-points, bands at 5 k-points): 14 s on 4 vCPUs (AMD EPYC).", "Our DFT code, r²SCAN DFPT permittivity and Born charges with their ground state (8 atoms, 50 k-points): 7.2 min on 4 vCPUs (AMD EPYC 9R45).", "Our DFT code, r²SCAN DFPT Γ-point phonons with their ground state (8 atoms, 50 k-points): 57 min on 4 vCPUs (Intel Xeon 6975P-C)."]}}